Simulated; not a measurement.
{"film": "amorphous In–Ga–Zn oxide (In:Ga:Zn = 2:1:3)", "defect": "one N in place of an O", "series": "N atoms in place of O in amorphous In–Ga–Zn oxide (In:Ga:Zn = 2:1:3), from site to site", "method": "Plane-wave PAW DFT in our DFT code, at the one k-point (¼, ¼, ¼) and at the film's own fixed lattice. r²SCAN found the structures, with the middle of a smooth cutoff at 330 eV in the searches and then at 540 eV. HSE06, DD-PBE0 and HISS are single points at those structures, at 510 eV. DD-PBE0 has 1/ε∞ = 0.26 of exact exchange, by the film's calculated ε∞, and HISS is a double range-separated hybrid. An even number of electrons was relaxed without spin, and then tested for a lower magnetic state in r²SCAN, but not in the hybrids. \"HSE06, relaxed\" is no single point, but has each structure converged again in HSE06. At each charge DFT relaxed starting structures about the site. Where a first round of those gave a form of the wanted sort, with an even number of electrons, a learned potential proposed more. The lowest form of that sort was taken, which needn't be the lowest in the cell. Where hops were searched, it then settled, step by step, into any lower minimum that it reaches with its charge kept, either over less than 0.2 eV or, if that minimum is no hop away, by a way no higher than its lowest hop. The film wasn't annealed about it. At −1 it's the ion N³⁻ at the chosen O's site, or within 2.5 Å of it. At 0 that N has one hole, and at +1 it's bonded to a neighbouring O, wherever the two then lie. A lone N with two holes, or one that is bonded to several O, wasn't searched. A single hole counts as trapped if two atoms have at least 0.45 of its spin in r²SCAN, by Hirshfeld's moments. r²SCAN tends to spread a hole, and to distort the film too little about it. It may find none where a hybrid would, and the hybrids' single points may bind one too weakly. That, or a missed form, would make the correlation energy U too low. A formation energy has the Fermi level at the same method's conduction edge, counts N from ½N₂ and O from ½O₂ at rest, and has Kumagai and Oba's correction for a charge's images. A level (q/q′) is the Fermi level at which those charges' lowest forms tie. Unless they say otherwise, levels are counted from the same method's conduction edge in the perfect cell, with its atoms at rest, so a positive one is in the band. The valence edge is that cell's highest filled level, and a level under it means that the holes would rather be in the band. Two charges' forms may lie at different places, and what is calculated from both then includes the energy of that move. The edges are from a 2×2×2 mesh through Γ. Electrons that spread over more than a quarter of the atoms are the band's, and give no value. Atoms' charges and spins, lengths and harmonic wavenumbers are r²SCAN's, the last with all but the defect's own atoms held. A free energy adds the ideal gases, those atoms' modes and an O₂'s spin states, less the chosen O's three modes for each O of the film that those atoms include or replace, and no other change in the film's vibrations or edges. To see whether the glass itself had relaxed, each of r²SCAN's forms was undone and relaxed, which can miss a gain. A form one hop away wasn't, and may include one. It's the end of a hop that was recorded, and others may end lower. In, Ga and Zn count as bonded to O, F or N within 2.65, 2.35 and 2.5 Å, and to Cl within 0.35 more. Two anions are bonded within 2.1 Å, or 2.3 with Cl. A metal's count of O leaves out an added O₂. Its bond to O is broken or made if it passes that length by 0.15 Å on both sides. Coordinates are in Å from the middle of the defect's anions, or from the O that has most of a lone hole, as are a form's distances to the chosen site and to other forms. The film's change leaves out any atom that is added or taken out, with its bonds.", "film's_making": "The film is modelled by 7 cubic, periodic and stoichiometric cells of 162 atoms, with no surface and no hydrogen of their own. A learned potential cooled each from a melt, at 10 K/ps from 1,900 to 700 K, at no pressure. 3 more of this film's cells were dropped for beginning to crystallise. r²SCAN relaxed the cells to zero pressure, though a cube keeps a shear stress of about 1 GPa, and aged them: it put a vacancy (neutral, and +2) or a proton at each O, or a hydride beside each metal atom, relaxed, undid that and relaxed again, and kept any form that was over 0.04 eV lower with no O–O or metal–metal bond. A wider search can still find lower ones. A sputtered or ALD film isn't made so, and its structure may differ.", "known_errors": "At 30 sites of ten such defects in three compositions, r²SCAN's search was repeated with up to twice the starts and other random shakes. Of their 55 forms, 51 kept their energy within 0.05 eV. The other four differed by 0.3 to 0.5 eV (20 to 35% of r²SCAN's mean gap), two each way, so a search can miss a lower form. In cells four times as large, relaxed again in r²SCAN at the lower cutoff and with no new search, 55 formation energies moved by 0.13 eV, and 39 levels by 0.12 (root mean squares; both about 9% of that gap). Those of charged added O, of two holes and of two trapped electrons moved by up to 0.5. At the same structures, 16 r²SCAN levels differed in VASP by 0.04 eV, and 47 formation energies by 0.08 (root mean squares; 3 and 6% of that gap). From each method's conduction edge, 27 two-electron levels of added O, and of N, F or Cl in an O's place, lay on average 0.60 eV higher in r²SCAN than in the RPA with G₀W₀'s edge, and 0.42 higher in HSE06 (20 and 14% of G₀W₀'s gap). DD-PBE0's and HISS's differed from the RPA's by 2 and 4% of it (root mean squares).", "lab_check": "No energy or level of this defect in an amorphous film was compared with a measurement, so those and their trends with composition are unchecked. In crystals, the enthalpies of making Zn₃N₂, GaN and InN from their metals' oxides and N₂, with O₂ given off, were compared with measured ones, at 298 K and with r²SCAN's harmonic modes. HSE06's were 8% too low (0.39 eV for each N; a root mean square), which misses our bar of 0.2 eV, DD-PBE0's 8%, r²SCAN's 6% and HISS's 3%. HSE06's changes between metals were off by 22% of the measured changes, within our bar of 50%. In crystalline ZnO, the (0/−1) level's depth under the conduction edge was compared with a measured optical threshold. HSE06's was 45% too shallow (0.95 eV), which misses our bar of 0.3 eV, r²SCAN's 72%, DD-PBE0's 30% and HISS's 27%, though a threshold can overstate a level's depth. There HSE06 puts most of the neutral form's hole on N, as is observed. The level's change between oxides is unchecked. HSE06's gap of amorphous InGaZnO₄ is 21% under measured ones, and DD-PBE0's and HISS's are 8 to 9% over.", "cell": {"atoms": "In24 Ga12 Zn36 O90", "side_Å": 12.56, "film's_density_g/cm³": 6.06}, "site": "cell 6, site 119 (In3Zn), an O that was chosen at random, apart from its cell's others", "that_O_in_the_perfect_film": {"its_metals_(and_how_many_O_each_has)": "In at 2.05 Å (5 O), Zn at 2.16 Å (5 O), In at 2.28 Å (6 O), In at 2.29 Å (6 O)", "Bader_charge_e": -1.27, "electron's_potential_energy_over_the_mean_at_O_eV": 0.33, "atoms_within_3.5_Å_of_it_xyz": "O 0.00 0.00 0.00; In 0.25 -1.55 -1.32; Zn 1.70 0.86 1.03; In -1.00 -0.62 1.95; In -0.14 1.75 -1.47; O 0.24 1.15 2.28; O 0.94 0.16 -2.53; Zn -2.64 0.14 -0.54; O -2.00 -1.65 -1.09; O 0.30 -2.35 1.74; O 1.57 2.47 -0.31; O -2.57 0.70 1.35; O -2.02 1.19 -2.18; O 3.14 -0.56 0.78; Zn -1.49 2.29 1.96; O -1.28 3.19 0.20; O 2.02 -2.73 -0.65"}, "cell's_gap_eV": {"r²SCAN": 1.0, "HSE06": 2.11, "DD-PBE0": 2.89, "HISS": 3.0, "HSE06, relaxed": 2.18}, "calculated_static_permittivity_in_the_correction": 14.4, "charges": [{"charge": "+1", "starting_structures": "33", "it_is": "N bonded to an O", "bonds": ["O–N at 1.582 Å"], "its_anions": [{"atom": "O", "its_metals_(and_how_many_O_each_has)": "Zn at 2.03 Å (4 O), Zn at 2.05 Å (4 O), In at 2.28 Å (5 O)", "Bader_charge_e": -0.93}, {"atom": "N", "its_metals_(and_how_many_O_each_has)": "Zn at 2.10 Å (4 O), In at 2.14 Å (5 O), In at 2.21 Å (5 O)", "Bader_charge_e": -0.89}], "from_the_chosen_site_Å": 1.8, "film's_change": {"furthest_move": "In by 0.69 Å", "move_over_0.5_Å": "1 In", "bonds_broken": "1 In–O", "bonds_made": "2 In–O"}, "atoms_within_3.5_Å_xyz": "O 0.24 0.16 -0.74; N -0.24 -0.16 0.74; In -1.12 1.77 0.12; In -0.74 -2.24 0.72; Zn 2.18 0.13 -1.33; Zn 0.86 0.62 2.35; Zn -0.26 -0.33 -2.66; O 0.66 2.46 1.28; Zn 2.62 -1.70 0.67; O -2.95 1.07 -0.58; O 2.40 -1.89 -1.27; O -0.65 -3.03 -1.25; O 3.13 1.38 -0.26; O 2.34 -0.80 2.39", "its_own_atoms'_wavenumbers_cm⁻¹": [704, 586, 411, 358, 306, 260], "highest_filled_Kohn–Sham_level,_where_it's_over_the_valence_edge_and_lies_at_the_defect,_from_the_conduction_edge_eV": {"r²SCAN": -0.73, "HSE06": -1.71, "DD-PBE0": -2.49, "HISS": -2.59, "HSE06, relaxed": -1.63}, "formation_energy_eV": {"r²SCAN": 5.04, "HSE06": 5.15, "DD-PBE0": 5.51, "HISS": 5.79, "HSE06, relaxed": 5.16}, "of_which_the_images'_correction_in_r²SCAN_eV": 0.09, "to_add_for_a_free_energy_eV": {"against": "1 bar of N₂ and 0.2 bar of O₂"}}, {"charge": "0", "starting_structures": "8, of which 1 shared their charge with a band, or had no bond to hold it", "its_anions": [{"atom": "N", "its_metals_(and_how_many_O_each_has)": "In at 2.10 Å (4 O), In at 2.23 Å (5 O), In at 2.27 Å (5 O), Zn at 2.34 Å (4 O)", "Bader_charge_e": -1.18, "spin": 0.64}], "atoms_with_at_least_0.1_of_the_hole's_spin": [{"atom": "N", "its_metals_(and_how_many_O_each_has)": "In at 2.10 Å (4 O), In at 2.23 Å (5 O), In at 2.27 Å (5 O), Zn at 2.34 Å (4 O)", "Bader_charge_e": -1.18, "spin": 0.64, "is_the_defect's_own_atom": true}, {"atom": "O", "its_metals_(and_how_many_O_each_has)": "Zn at 1.92 Å (4 O), Zn at 1.97 Å (4 O), Zn at 2.14 Å (4 O), In at 2.23 Å (5 O)", "Bader_charge_e": -1.26, "spin": 0.1, "from_the_first_Å": 2.57, "is_the_defect's_own_atom": false}], "from_the_chosen_site_Å": 0.31, "film's_change": {"furthest_move": "Zn by 0.36 Å", "bonds_broken": "1 Zn–O"}, "atoms_within_3.5_Å_xyz": "N 0.00 0.00 0.00; In 0.58 -1.57 -1.26; In -0.76 -0.68 1.99; In 0.16 1.73 -1.46; Zn -2.29 0.16 -0.46; Zn 2.08 0.89 1.10; O 0.56 1.09 2.25; O -1.76 -1.68 -1.06; O 1.28 0.15 -2.49; O -2.35 0.69 1.47; O -1.74 1.19 -2.18; O 0.61 -2.38 1.81; O 1.89 2.44 -0.26; Zn -1.21 2.25 1.97; O -0.99 3.19 0.25", "formation_energy_eV": {"r²SCAN": 4.72, "HSE06": 4.81, "DD-PBE0": 4.82, "HISS": 4.93, "HSE06, relaxed": 4.8}}, {"charge": "−1", "starting_structures": "33", "it_is": "a nitride ion", "its_anions": [{"atom": "N", "its_metals_(and_how_many_O_each_has)": "Zn at 2.01 Å (4 O), In at 2.10 Å (4 O), In at 2.15 Å (4 O), In at 2.31 Å (5 O)", "Bader_charge_e": -1.47}], "from_the_chosen_site_Å": 0.2, "film's_change": {"furthest_move": "O by 1.01 Å", "move_over_0.5_Å": "1 O", "bonds_broken": "1 In–O", "bonds_made": "1 In–O and 1 Zn–O"}, "atoms_within_3.5_Å_xyz": "N 0.00 0.00 0.00; Zn 1.60 0.86 0.85; In 0.22 -1.55 -1.39; In -1.14 -0.76 1.66; In -0.24 1.70 -1.54; Zn -2.71 0.14 -0.70; O 0.85 0.14 -2.69; O 0.43 2.06 2.00; O 0.22 -2.49 1.58; O -2.10 -1.68 -1.23; O 1.55 2.51 -0.54; O -2.65 0.72 1.21; O 3.14 -0.64 0.61; Zn -1.60 2.35 1.77; O -2.10 1.16 -2.36; O -1.40 3.20 -0.05", "its_own_atoms'_wavenumbers_cm⁻¹": [607, 551, 394], "highest_filled_Kohn–Sham_level,_where_it's_over_the_valence_edge_and_lies_at_the_defect,_from_the_conduction_edge_eV": {"HSE06": -1.56, "DD-PBE0": -2.33, "HISS": -2.34, "HSE06, relaxed": -1.63}, "formation_energy_eV": {"r²SCAN": 4.43, "HSE06": 4.16, "DD-PBE0": 3.84, "HISS": 4.0, "HSE06, relaxed": 4.12}, "of_which_the_images'_correction_in_r²SCAN_eV": 0.09, "to_add_for_a_free_energy_eV": {"against": "1 bar of N₂ and 0.2 bar of O₂", "100 °C": -0.05}}], "between_the_charges'_forms_in_r²SCAN_Å": {"+1 and 0": 1.9, "+1 and −1": 1.9, "0 and −1": 0.4}, "levels_from_the_conduction_edge_eV": {"(+1/−1)": {"r²SCAN": -0.31, "HSE06": -0.49, "DD-PBE0": -0.84, "HISS": -0.9, "HSE06, relaxed": -0.52}, "(+1/0)": {"r²SCAN": -0.32, "HSE06": -0.34, "DD-PBE0": -0.69, "HISS": -0.86, "HSE06, relaxed": -0.36}, "(0/−1)": {"r²SCAN": -0.29, "HSE06": -0.65, "DD-PBE0": -0.98, "HISS": -0.93, "HSE06, relaxed": -0.68}}, "those_levels_over_the_valence_edge_eV": {"(+1/−1)": {"r²SCAN": 0.7, "HSE06": 1.62, "DD-PBE0": 2.06, "HISS": 2.1, "HSE06, relaxed": 1.66}, "(+1/0)": {"r²SCAN": 0.68, "HSE06": 1.77, "DD-PBE0": 2.21, "HISS": 2.14, "HSE06, relaxed": 1.82}, "(0/−1)": {"r²SCAN": 0.71, "HSE06": 1.46, "DD-PBE0": 1.91, "HISS": 2.07, "HSE06, relaxed": 1.5}}, "correlation_energy_U,_the_second_electron's_level_less_the_first's_eV": {"r²SCAN": 0.03, "HSE06": -0.31, "DD-PBE0": -0.29, "HISS": -0.07, "HSE06, relaxed": -0.32}, "stablest_of_these_charges_at_the_conduction_edge,_before_any_hop": {"r²SCAN": "−1", "HSE06": "−1", "DD-PBE0": "−1", "HISS": "−1", "HSE06, relaxed": "−1"}, "those_methods_agree_on_it": true, "formation_energy_of_this_site's_bare_vacancy,_before_any_settling_elsewhere,_by_charge_eV": {"+2": {"r²SCAN": 2.19, "HSE06": 2.34, "DD-PBE0": 3.05, "HISS": 3.43, "HSE06, relaxed": 2.36}, "0": {"r²SCAN": 3.15, "HSE06": 2.96, "DD-PBE0": 3.04, "HISS": 3.5, "HSE06, relaxed": 2.92}}, "energy_of_filling_it_from_½N₂,_with_electrons_at_the_conduction_edge_eV": {"from charge 0 to −1": {"r²SCAN": 1.27, "HSE06": 1.2, "DD-PBE0": 0.8, "HISS": 0.5, "HSE06, relaxed": 1.2}, "from charge +2 to −1": {"r²SCAN": 2.23, "HSE06": 1.82, "DD-PBE0": 0.79, "HISS": 0.56, "HSE06, relaxed": 1.76}}, "repeats": [{"method": "Exact exchange with RPA correlation in our DFT code, on r²SCAN's orbitals, with a screening cutoff of 200 eV and at the same k-point and structures. The program warns of so coarse a mesh, but in one InGaZnO₄ cell a 2×2×2 one moved a level and two barriers of vacancies or H by under 0.01 eV (about 1% of a barrier). The gap and the edge are G₀W₀'s, on r²SCAN, with a 2×2×2 mesh and a screening cutoff of 100 eV, and the images' correction is r²SCAN's.", "cell's_gap_eV": 2.53, "level_(+1/−1)_from_the_conduction_edge_eV": -0.88}], "note_on_the_runs": "A run of rough relaxations has up to four, with the time of all and the steps of the longest.", "run_times": ["rough r²SCAN relaxations of a search, in our DFT code, 36 runs (162 atoms): 108 to 1,296 s each on 4 vCPUs (AMD EPYC, Intel Xeon).", "relaxations with a learned potential, and not DFT, 2 runs (162 atoms): 5 to 8 s each on one shared H100.", "r²SCAN relaxation and single point, in our DFT code, 5 runs (162 atoms): 141 to 811 s each on 8 vCPUs (AMD EPYC, Intel Xeon).", "single points in HSE06, DD-PBE0, HISS, with the search for lower states, in our DFT code, 3 runs (162 atoms): 38 to 107 s each on one H100.", "HSE06 relaxation and single point, in our DFT code, 3 runs (162 atoms): 23 to 45 s each on one H100.", "r²SCAN force constants by finite differences, in our DFT code, 3 runs (162 atoms): 211 to 489 s each on 8 vCPUs (AMD EPYC, Intel Xeon).", "the molecule N₂ in each method, with its modes, in our DFT code (2 atoms): 130 s on 8 vCPUs (AMD EPYC).", "the molecule O₂ in each method, in our DFT code (2 atoms): 46 s on one H200.", "single point with r²SCAN, then GW, in our DFT code (162 atoms): 33 s on one H200.", "single point with r²SCAN, then the RPA, in our DFT code, 2 runs (162 atoms): 83 s each on one H100.", "rough r²SCAN relaxations of a search, in our DFT code (162 atoms): 36 s on 8 vCPUs (AMD EPYC).", "single points in HSE06, DD-PBE0, HISS, with the search for lower states, in our DFT code (162 atoms): 43 s on one H200.", "HSE06 relaxation and single point, in our DFT code (162 atoms): 19 s on one H200.", "single points in r²SCAN, HSE06, DD-PBE0, HISS, with the search for lower states, in our DFT code (162 atoms): 98 s on one H200.", "single points in HSE06, with the search for lower states, in our DFT code (162 atoms): 36 s on one H200."]}